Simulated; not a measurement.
{"formula": "CaLaY2Bi4", "space_group": "P2/m", "property": "electric field gradients and quadrupole couplings", "method": {"name": "r²SCAN+rVV10", "program": "dft", "known_error": "In our tests on 74 crystals, 83 quadrupole couplings of various elements lay typically 10% from the measured ones, and within 25% four times in five, though small ones can be far off."}, "notes": ["The gradients are for atoms at rest. Vzz is the tensor's principal value of largest size. A coupling is the size of eQVzz/h, for the isotope's tabulated quadrupole moment Q (Stone, IAEA, INDC(NDS)-0833, 2021, and for Bi arXiv:2503.19488). A site's number counts its element's sites in the structure's order. The gradients are calculated with harder PAW data than usual, which can change the gradients at elements other than Bi by about a tenth.", "Spin–orbit coupling is left out, which can move the gradients at and beside Bi. In our tests it moved some heavy elements' by next to nothing, and Bi's in Bi₂Se₃ by over half."], "structure": {"cell": {"a": 7.808, "b": 4.53, "c": 7.934, "beta": 109.26}, "sites": [["Ca", "1a", 0, 0, 0], ["La", "1e", 0.5, 0.5, 0], ["Y", "1f", 0, 0.5, 0.5], ["Y", "1g", 0.5, 0, 0.5], ["Bi", "2m", 0.2436, 0, 0.7377], ["Bi", "2n", 0.2518, 0.5, 0.2612]], "relaxed_in": "r²SCAN+rVV10", "starting_structure": "a calculated one from the Alexandria database"}, "values": {"sites": {"Ca": {"Vzz_1e21_V_per_m2": -0.08, "asymmetry": 0.66, "isotope": "43Ca", "quadrupole_coupling_size_MHz": 0.081, "highest_NQR_line_MHz": 0.017}, "La": {"Vzz_1e21_V_per_m2": 0.5, "asymmetry": 0.11, "isotope": "139La", "quadrupole_coupling_size_MHz": 2.5, "highest_NQR_line_MHz": 0.536}, "Y1": {"Vzz_1e21_V_per_m2": -0.36, "asymmetry": 0.31}, "Y2": {"Vzz_1e21_V_per_m2": -0.4, "asymmetry": 0.33}, "Bi1": {"Vzz_1e21_V_per_m2": 5.09, "asymmetry": 0.02, "Vzz_axis": "towards a neighbouring Y", "isotope": "209Bi", "quadrupole_coupling_size_MHz": 51.9, "highest_NQR_line_MHz": 8.65}, "Bi2": {"Vzz_1e21_V_per_m2": -6.7, "asymmetry": 0.39, "Vzz_axis": "at 20° to its shortest bond (to Y)", "isotope": "209Bi", "quadrupole_coupling_size_MHz": 68.4, "highest_NQR_line_MHz": 11.3}}}, "ground_state": {"method": "r²SCAN+rVV10", "program": "dft", "energy_above_hull_meV_per_atom": 41, "magnetic_order": "none"}, "notes_on_the_results": {"notes": ["By Löwdin's projections, Bi1's p orbital along the axis of Vzz holds 1.32 electrons, and the two across it 1.30 each on average; Bi2's p orbital along the axis of Vzz holds 1.31 electrons, and the two across it 1.32 each on average. These counts move charge from anions to cations, so they compare only between sites with like neighbours, and to about 0.03 electron. In our tests an imbalance of under 0.2 electron followed the gradient poorly.", "At Ca, La, Y1 and Y2, a coarser mesh of k-points may change the gradient by up to a quarter, or by 0.04 × 10²¹ V/m² where it is small."]}, "run_times": {"this_property": ["r²SCAN+rVV10 single point with electric field gradients, 2 runs (8 atoms, 800 eV cutoff): 50 s (686 k-points) and 93 s (1,458 k-points) on 16 vCPUs (AMD EPYC).", "r²SCAN+rVV10 single point (8 atoms, 336 k-points): 21 s on 16 vCPUs (AMD EPYC).", "Together these used 44 vCPU-minutes."]}}